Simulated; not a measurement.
{"formula": "BaFeF5", "space_group": "P2_1/c", "property": "electronic permittivity and Born charges", "method": {"name": "HSE06 perturbation theory, with the ions held, on the structure from r²SCAN+U (U = 2.5 eV on Fe), in its magnetic order", "program": "dft", "known_error": "In our tests of HSE06 on 15 magnetic insulators, beside four in which it gave no value or didn't finish, the electronic permittivity was typically 6% from the measured one, and no crystal's mean error was much over 10%, except in two compounds of Eu, whose values were 20 and 51% too high."}, "notes": ["The indices and the reflectance, at normal incidence, hold well below the gap and above the vibrations, and the polarisability is by Clausius and Mossotti's relation. A single permittivity is a mean over directions, and the single index and the reflectance follow from the mean electronic permittivity. The principal indices are listed lowest first, and the birefringence is their spread.", "Tensors have x along a and y in the plane of a and b, and a Born tensor is that of the atom at its site's listed position, with a row for each direction of the field. An element's sites are numbered in the structure's order.", "The structure's stability wasn't tested in HSE06.", "The remaining notes are on the crystal's structure and ground state.", "In our tests on five chlorides and bromides, the gap in r²SCAN with a U was up to 1.5 eV too narrow. We have tested no fluoride, whose gap may be several eV too narrow.", "r²SCAN+U can choose the wrong magnetic order, or give one to a crystal that really has none."], "structure": {"cell": {"a": 9.549, "b": 7.926, "c": 14.385, "beta": 128.03}, "sites": [["Ba", "4e", 0.1668, 0.2133, 0.3547], ["Ba", "4e", 0.2747, 0.7158, 0.5448], ["Fe", "4e", 0.2877, 0.2074, 0.6595], ["Fe", "4e", 0.3099, 0.6914, 0.3156], ["F", "4e", 0.0674, 0.2142, 0.6339], ["F", "4e", 0.1221, 0.7239, 0.1507], ["F", "4e", 0.155, 0.5558, 0.333], ["F", "4e", 0.2144, 0.6202, 0.8467], ["F", "4e", 0.2296, 0.0464, 0.5418], ["F", "4e", 0.2288, 0.1156, 0.0508], ["F", "4e", 0.3768, 0.0206, 0.7807], ["F", "4e", 0.3888, 0.1553, 0.2969], ["F", "4e", 0.4623, 0.6957, 0.7877], ["F", "4e", 0.4963, 0.6845, 0.4816]], "relaxed_in": "r²SCAN+U (U = 2.5 eV on Fe)", "starting_structure": "a measured one from the Crystallography Open Database"}, "values": {"electronic_permittivity": 2.35, "refractive_index": 1.53, "principal_refractive_indices": [1.514, 1.528, 1.556], "birefringence": 0.042, "reflectance_below_the_gap": 0.044, "electronic_polarisability_Å3_per_formula_unit": 7.94, "electronic_permittivity_tensor": [[2.37, 0, -0.04], [0, 2.29, 0], [-0.04, 0, 2.39]], "born_charges_e": [{"site": "Ba1", "mean": 2.69, "tensor": [[2.78, 0.14, -0.08], [0.16, 2.56, 0], [0, 0.06, 2.74]]}, {"site": "Ba2", "mean": 2.68, "tensor": [[2.57, -0.15, -0.01], [-0.19, 2.63, -0.01], [-0.13, 0.03, 2.82]]}, {"site": "Fe1", "mean": 3.35, "tensor": [[3.45, 0.06, -0.19], [0.1, 3.16, -0.12], [-0.12, 0.01, 3.43]]}, {"site": "Fe2", "mean": 3.37, "tensor": [[3.55, -0.06, -0.16], [-0.14, 3.19, 0.07], [-0.21, 0.09, 3.38]]}, {"site": "F1", "mean": -1.2, "tensor": [[-1.79, 0.13, -0.2], [0.13, -0.66, 0.03], [-0.22, 0.03, -1.16]]}, {"site": "F2", "mean": -1.19, "tensor": [[-1.36, -0.04, -0.05], [-0.02, -0.67, 0.14], [-0.03, 0.15, -1.53]]}, {"site": "F3", "mean": -1.23, "tensor": [[-1.33, -0.26, 0.04], [-0.26, -1.34, 0.05], [0.05, 0.07, -1.04]]}, {"site": "F4", "mean": -1.23, "tensor": [[-1.14, -0.42, 0.15], [-0.44, -1.64, 0.1], [0.17, 0.09, -0.92]]}, {"site": "F5", "mean": -1.22, "tensor": [[-0.78, 0.12, 0.27], [0.17, -1.53, -0.27], [0.3, -0.29, -1.36]]}, {"site": "F6", "mean": -1.19, "tensor": [[-0.79, 0.19, 0.22], [0.2, -1.58, -0.36], [0.19, -0.35, -1.21]]}, {"site": "F7", "mean": -1.23, "tensor": [[-0.93, -0.45, 0.16], [-0.42, -1.72, 0.49], [0.13, 0.46, -1.04]]}, {"site": "F8", "mean": -1.16, "tensor": [[-1.14, -0.08, 0.07], [-0.08, -0.95, 0.28], [0.06, 0.23, -1.39]]}, {"site": "F9", "mean": -1.23, "tensor": [[-1.98, 0.32, -0.03], [0.41, -0.77, -0.06], [-0.02, -0.05, -0.93]]}, {"site": "F10", "mean": -1.2, "tensor": [[-1.14, -0.04, -0.18], [-0.04, -0.68, -0.06], [-0.17, -0.09, -1.8]]}]}, "ground_state": {"method": "r²SCAN+U", "program": "dft", "energy_above_hull_meV_per_atom": 0, "magnetic_order": "ferrimagnetic"}, "notes_on_the_results": {"notes": ["The remaining notes are on the crystal's structure and ground state.", "Its opposed Fe moments are equal, as in an antiferromagnet, and it counts as ferrimagnetic only because no symmetry relates their sites."]}, "run_times": {"this_property": ["HSE06 single point (56 atoms, 4 k-points, spin-polarised): 85 s on 16 vCPUs (Intel Xeon).", "HSE06 DFPT permittivity and Born charges with their ground state (56 atoms, 4 k-points, further k-points of its own for the field's response, spin-polarised): 18 min on 32 vCPUs (Intel Xeon).", "Together these used 9.7 vCPU-hours."]}}